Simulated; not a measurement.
{"formula": "RbEu(NH2)3", "space_group": "C2/c", "property": "band gap", "method": {"name": "HSE06, without phonons or spin–orbit coupling", "program": "our DFT code", "known_error": "In our tests on three rock-salt chalcogenides of divalent europium, HSE06's gap was 1 to 1.5 eV narrower than the measured one, and we have no test on its other compounds."}, "notes": ["With divalent europium this gap depends on the code: VASP's is usually about 0.3 eV narrower than our DFT code's.", "HSE06 with spin–orbit coupling isn't set up here for magnets.", "Coordinates of k are in the reciprocal axes of the conventional cell.", "The remaining notes are on the crystal's structure and ground state.", "r²SCAN can make the volume of a compound of divalent Eu 5% too small.", "r²SCAN can choose the wrong magnetic order in a metal."], "caution": "The crystal's structure or ground state is in some doubt; see the notes after the results.", "values": {"band_gap_eV": 0.55, "gap_type": "direct", "valence_top_at": "Γ", "conduction_bottom_at": "Γ", "least_direct_gap_eV": 0.55, "band_gap_with_spin_orbit_eV": null}, "structure": {"cell": {"a": 7.099, "b": 12.087, "c": 7.033, "beta": 111.12}, "sites": [["Rb", "4e", 0, 0.2908, 0.25], ["Eu", "4a", 0, 0, 0], ["N", "4e", 0, 0.8399, 0.25], ["N", "8f", 0.2554, 0.0796, 0.3492], ["H", "8f", 0.1093, 0.2134, 0.8367], ["H", "8f", 0.1429, 0.4843, 0.6085], ["H", "8f", 0.16, 0.3601, 0.6833]], "relaxed_in": "r²SCAN", "starting_structure": "a guess, made by putting other elements into another crystal's structure, and relaxing or resizing it with learned potentials"}, "ground_state": {"method": "r²SCAN", "program": "our DFT code", "energy_above_hull_meV_per_atom": 0, "band_gap_eV": 0.0, "magnetic_order": "ferromagnetic", "kind_of_order_is_decided_in_this_method": false}, "notes_on_the_results": {"notes": ["Both edges belong to the majority spin.", "The valence bands are as high at the zone-boundary point k = (0, 1, 0), to within 0.01 eV.", "The structure was relaxed as a metal's, since r²SCAN leaves it no gap.", "The remaining notes are on the crystal's structure and ground state.", "The magnetic order is undecided, since the lowest states are too close to rank with confidence.", "r²SCAN puts europium's filled 4f states too high, which often closes a gap, and then makes its magnetic order unreliable. In that functional the crystal's electrons nearly fill whole bands, so the real one may well be a semiconductor."]}, "run_times": {"this_property": ["Our DFT code, HSE06 single point with band energies, 2 runs (22 atoms, 63 k-points, spin-polarised): 31 s (bands at 10 k-points) and 51 s (bands at 5 k-points) on 16 vCPUs.", "Our DFT code, HSE06 single point with band energies (22 atoms, 63 k-points, bands at 10 k-points, spin-polarised): 46 s on 32 vCPUs (AMD EPYC).", "Our DFT code, PBEsol+U single point, 2 runs (22 atoms, 8 k-points, spin-polarised): 6 to 7 s each on 4 vCPUs (Intel Xeon).", "Our DFT code, PBEsol+U search for the lowest filling of the orbitals (22 atoms, 8 k-points, spin-polarised, light settings): 20 s on 4 vCPUs (Intel Xeon).", "Together these used 49 vCPU-minutes."]}}